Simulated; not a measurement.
{"formula": "Ba2YInO5", "space_group": "Cmc2_1", "property": "elastic stiffness", "method": {"name": "r²SCAN, from the stresses under strains of about 1% with the atoms relaxed, at 0 K", "program": "dft", "known_error": "In our tests of r²SCAN on semiconductors and insulators without moments, the bulk modulus was typically 6% from the measured one (167 crystals), and the shear modulus 4%, mostly too high (57)."}, "notes": ["The constants are the independent ones, in Voigt's notation, with x along a and y in the plane of a and b.", "The first three moduli are a polycrystal's, as Hill's means of Reuss's and Voigt's bounds, and they give the sound speeds and the Debye temperature. The hydrostatic bulk modulus is a single crystal's, in the limit of zero pressure. The minimum conductivity is Cahill's estimate of what vibrations alone would carry in the same solid fully disordered, at high temperature, and isn't the crystal's.", "An elastically stable crystal can still have unstable vibrations.", "The remaining notes are on the crystal's structure and ground state.", "The gap in r²SCAN is typically 20 to 30% too narrow, by our tests."], "structure": {"cell": {"a": 3.579, "b": 14.394, "c": 11.633}, "sites": [["Ba", "4a", 0, 0.1033, 0], ["Ba", "4a", 0, 0.1434, 0.3968], ["Y", "4a", 0, 0.2171, 0.6766], ["In", "4a", 0, 0.4766, 0.2319], ["O", "4a", 0, 0.055, 0.6467], ["O", "4a", 0, 0.2782, 0.0497], ["O", "4a", 0, 0.3186, 0.2963], ["O", "4a", 0, 0.3722, 0.6927], ["O", "4a", 0, 0.4912, 0.9044]], "relaxed_in": "r²SCAN", "starting_structure": "a calculated one from the Alexandria database"}, "values": {"bulk_modulus_GPa": 87.8, "shear_modulus_GPa": 41.1, "young_modulus_GPa": 107, "poisson_ratio": 0.3, "elastically_stable": true, "elastic_constants_GPa": {"C11": 180, "C12": 75.3, "C13": 41.2, "C22": 194, "C23": 83.1, "C33": 93.7, "C44": 51.1, "C55": 28.7, "C66": 51.9}, "density_g_per_cm3": 6.19, "hydrostatic_bulk_modulus_GPa": 79.3, "bulk_modulus_bounds_GPa": [79.3, 96.3], "shear_modulus_bounds_GPa": [38.0, 44.2], "universal_anisotropy_index": 1.0, "bulk_over_shear_modulus": 2.14, "young_moduli_along_x_y_z_GPa": [149, 111, 57.6], "linear_compressibilities_along_x_y_z_per_TPa": [3.51, -0.19, 9.3], "longitudinal_sound_speed_km_per_s": 4.8, "transverse_sound_speed_km_per_s": 2.58, "mean_sound_speed_km_per_s": 2.88, "debye_temperature_K": 336, "minimum_lattice_thermal_conductivity_W_per_m_K": 0.85}, "ground_state": {"method": "r²SCAN", "program": "dft", "energy_above_hull_meV_per_atom": 41, "magnetic_order": "none"}, "run_times": {"this_property": ["r²SCAN relaxation in a fixed cell for the elastic constants, 7 runs (18 atoms, 80 k-points): from 13 s (3 steps) to 34 s (6 steps) on 16 vCPUs (AMD EPYC), summing to 2.9 min."]}}